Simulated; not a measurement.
{"formula": "La2Cu5Ga3", "space_group": "Ibam", "property": "plasma frequency and Fermi velocity", "method": {"name": "r²SCAN", "program": "The DFT code and BoltzTraP2 26.3.1", "known_error": "In our tests on 28 metals, its plasma frequencies missed the measured ones by 13% in the median and were mostly too high, most of all in the magnets Fe and FeSn, at 1.7 and 2.6 times the measured."}, "notes": ["BoltzTraP2 interpolated the bands from 4858 irreducible k-points. The sums over the Fermi surface are at 300 K, without spin–orbit coupling. The plasma frequency is Drude's, unscreened. All electrons are taken to have one mean free path λ, which isn't calculated. Correlations that make electrons heavier are left out."], "values": {"plasma_frequency_eV": 3.37, "rms_fermi_velocity_1e5_m_per_s": 3.35, "resistivity_times_mean_free_path_1e-16_ohm_m2": 16.2, "lowest_plasma_frequency_eV": 3.2, "highest_plasma_frequency_eV": 3.61, "resistivity_times_mean_free_path_along_best_axis_1e-16_ohm_m2": 13.8, "resistivity_times_mean_free_path_along_worst_axis_1e-16_ohm_m2": 17.8}, "structure": {"cell": {"a": 9.714, "b": 11.992, "c": 6.187}, "sites": [["La", "8j", 0.2406, 0.1259, 0], ["Cu", "4a", 0, 0, 0.25], ["Cu", "8g", 0, 0.2618, 0.25], ["Cu", "8j", 0.1321, 0.3812, 0], ["Ga", "4b", 0.5, 0, 0.25], ["Ga", "8j", 0.1175, 0.8703, 0]], "relaxed_in": "r²SCAN", "starting_structure": "a calculated one from the Alexandria database"}, "ground_state": {"method": "r²SCAN", "program": "dft", "energy_above_hull_meV_per_atom": 50, "magnetic_order": "none"}, "notes_on_the_results": {"notes": ["The plasma frequency is 3.61 eV along c, 3.28 along a and 3.20 along b, with a root mean square of 3.37. On their own k-mesh, these sums have 0.69 states per eV and atom at the Fermi level.", "The resistivity times λ is 13.8 × 10⁻¹⁶ Ω m² along c, 17.6 along b and 17.8 along a, with a harmonic mean of 16.2."]}, "run_times": {"this_property": ["r²SCAN single point with band energies, 21 runs (20 atoms, 144 k-points): from 15 s (bands at 51 k-points) to 2.9 min (bands at 607 k-points) on 16 vCPUs, summing to 29 min.", "BoltzTraP2, band interpolation and Boltzmann transport, 5 runs (20 atoms, 11 bands): from 3 s (51 irreducible k-points) to 18 s (1,718 irreducible k-points) on 4 vCPUs, summing to 31 s.", "BoltzTraP2, band interpolation and Boltzmann transport (20 atoms, 11 bands, 4,858 irreducible k-points): 71 s on 32 vCPUs (Intel Xeon).", "Together these used 8.4 vCPU-hours."]}}